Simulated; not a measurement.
{"formula": "V5CrRu6", "space_group": "Cmmm", "property": "Mössbauer parameters", "of": {"nucleus": "99Ru"}, "method": {"name": "r²SCAN", "program": "dft", "known_error": "In our tests its isomer shifts missed 11 measured ones by 0.06 mm/s on average, of a range of 1.9."}, "notes": ["The parameters are for atoms at rest. Velocities are for the γ ray of 89.4 keV. The coupling is eQVzz, for the excited level's tabulated quadrupole moment Q of +231 mb (Stone, IAEA, INDC(NDS)-0833, 2021). A site's number counts its element's sites in the structure's order.", "The hyperfine field rests on the calculated magnetic order, leaves out its orbital and dipolar parts, which can be as large, and isn't given as a value. In our tests on two oxides, with parallel spins, it was 0.9 and 2.9 times the measured one.", "The isomer shift is against Ru metal, from the density at the nucleus by a straight line that is fitted to the measured shifts of 11 sites. Four of those are complex ions, which we calculated in salts of our own choice. We haven't compared this nucleus's calculated couplings with measured ones.", "The gradients are those of the magnetic state, whose order, uneven filling of the orbitals or slight distortion can give a site a gradient or an asymmetry that the structure's symmetry forbids.", "The remaining notes are on the crystal's structure and ground state.", "r²SCAN puts the magnetic metals Cr, Fe and Co too low in energy beside many of their compounds, so one that has been made can seem unstable, most of all where that element is among its competing phases.", "r²SCAN can give a metal moments that are too large, or that the real one lacks, and can choose the wrong order."], "values": {"sites": {"Ru1": {"isomer_shift_mm_per_s": 0.07, "quadrupole_coupling_mm_per_s": 0.16, "Vzz_1e21_V_per_m2": 2.09, "asymmetry": 0.0, "Vzz_axis": "along b", "contact_hyperfine_field_T": null}, "Ru2": {"isomer_shift_mm_per_s": 0.05, "quadrupole_coupling_mm_per_s": 0.03, "Vzz_1e21_V_per_m2": 0.43, "asymmetry": 0.71, "Vzz_axis": "at 66° to its shortest bond (to V)", "contact_hyperfine_field_T": null}}, "mean_isomer_shift_mm_per_s": 0.06}, "structure": {"cell": {"a": 4.249, "b": 12.683, "c": 5.984}, "sites": [["V", "2a", 0, 0, 0], ["V", "4i", 0, 0.334, 0], ["V", "4j", 0, 0.3387, 0.5], ["Cr", "2d", 0, 0, 0.5], ["Ru", "4l", 0, 0.5, 0.2447], ["Ru", "8n", 0, 0.1704, 0.2495]], "relaxed_in": "r²SCAN", "starting_structure": "a calculated one from the Alexandria database"}, "ground_state": {"method": "r²SCAN", "program": "dft", "energy_above_hull_meV_per_atom": 27, "magnetic_order": "ferromagnetic"}, "notes_on_the_results": {"notes": ["At Ru1 the calculation gives a contact hyperfine field of −8.1 T, counted as positive along the crystal's net spin moment.", "At Ru2 the calculation gives a contact hyperfine field of −8.0 T, counted as positive along the crystal's net spin moment.", "By Löwdin's projections, Ru1's d orbitals hold 7.37 electrons, and dxy + dx²−y² − (dxz + dyz)/2 − dz² is +0.04, with z along the axis of Vzz; Ru2's d orbitals hold 7.35 electrons, and dxy + dx²−y² − (dxz + dyz)/2 − dz² is +0.01, with z along the axis of Vzz. These counts move charge from anions to cations, so they compare only between sites with like neighbours, and to about 0.03 electron. A positive imbalance makes Vzz more positive, but uneven p orbitals, which aren't counted, often outweigh it."]}, "run_times": {"this_property": ["r²SCAN single point with electric field gradients, 2 runs (12 atoms, spin-polarised): 48 s (540 k-points) and 2.0 min (1,152 k-points) on 16 vCPUs (Intel Xeon).", "r²SCAN single point (12 atoms, 540 k-points, spin-polarised): 27 s on 16 vCPUs (AMD EPYC).", "Together these used 52 vCPU-minutes."]}}